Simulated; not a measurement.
{"formula": "Sc3Ir2Zn", "space_group": "Cmmm", "property": "Mössbauer parameters", "of": {"nucleus": "193Ir"}, "method": {"name": "r²SCAN", "program": "dft", "known_error": "These runs use's own PAW data, which differ from the ground state's."}, "notes": ["Spin–orbit coupling is left out, which can move the gradients at and beside Ir. In our tests it moved some heavy elements' by next to nothing, and Bi's in Bi₂Se₃ by over half."], "structure": {"cell": {"a": 4.626, "b": 13.883, "c": 3.188}, "sites": [["Sc", "2a", 0, 0, 0], ["Sc", "4i", 0, 0.3295, 0], ["Ir", "4j", 0, 0.1652, 0.5], ["Zn", "2c", 0.5, 0, 0.5]], "relaxed_in": "r²SCAN", "starting_structure": "a guess, made by putting other elements into another crystal's structure, and relaxing or resizing it with learned potentials"}, "values": {"sites": {"Ir": {"isomer_shift_mm_per_s": 1.48, "quadrupole_splitting_mm_per_s": -0.4, "Vzz_1e21_V_per_m2": -2.61, "asymmetry": 0.03, "Vzz_axis": "along c"}}}, "ground_state": {"method": "r²SCAN", "program": "dft", "energy_above_hull_meV_per_atom": 11, "magnetic_order": "none"}, "notes_on_the_results": {"notes": ["The parameters are for atoms at rest. Velocities are for the γ ray of 73 keV. The splitting has the sign of eQVzz, for the ground level's tabulated quadrupole moment Q of +751 mb (Stone, IAEA, INDC(NDS)-0833, 2021).", "By Löwdin's projections in the DFT code, Ir's d orbitals hold 8.14 electrons, and dxy + dx²−y² − (dxz + dyz)/2 − dz² is +0.06, with z along the axis of Vzz. These counts move charge from anions to cations, so they compare only between sites with like neighbours, and to about 0.03 electron. A positive imbalance makes Vzz more positive, but uneven p orbitals, which aren't counted, often outweigh it.", "The isomer shift is against Ir metal, from the density at the nucleus by a straight line that is fitted to the measured shifts of 7 sites. So few sites make the known error itself unsure, and five of them are complex ions, which we calculated in salts of our own choice."]}, "run_times": {"this_property": ["r²SCAN single point with electric field gradients (6 atoms, 3,900 k-points): 2.3 min on 4 vCPUs (Intel Xeon).", "r²SCAN single point with electric field gradients on a coarser k-mesh as a check (6 atoms, 1,800 k-points): 30 s on 4 vCPUs (Intel Xeon).", "r²SCAN single point (6 atoms, 864 k-points): 23 s on 4 vCPUs (AMD EPYC).", "Together these used 13 vCPU-minutes."]}}